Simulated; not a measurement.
{"formula": "C9H15GdO12", "space_group": "Cc", "property": "effective masses", "method": {"name": "r²SCAN+rVV10 without spin–orbit coupling or phonons, as the bare bands' conductivity masses, averaged over each edge's carriers at 300 K", "program": "The DFT code and BoltzTraP2 26.3.1"}, "notes": ["A carrier's mass is the harmonic mean over directions.", "The distance to the next band is the least at one k-point, among the states within 0.1 eV of the edge.", "A density-of-states mass is that of one band with both spins which would hold as many carriers.", "Spin–orbit coupling on its heavy atoms can change the masses markedly.", "The moments are held in their order, which a real crystal may have lost at 300 K. Another order, even of nearly the same energy, can halve or double a heavy mass.", "Values are capped at 50 mₑ. A heavier mass is only rough, and the interpolation's noise can make it far too light.", "Coordinates of k are in the reciprocal axes of the conventional cell.", "The remaining notes are on the crystal's structure and ground state.", "The gap in r²SCAN+rVV10 is typically 20 to 30% too narrow, by our tests.", "r²SCAN+rVV10 can choose the wrong magnetic order, or give one to a crystal that really has none."], "caution": "Some of these results are doubtful; see the notes after them.", "structure": {"cell": {"a": 11.049, "b": 17.7, "c": 7.022, "beta": 117.61}, "sites": [["Gd", "4a", 0.0006, 0.1679, -0.0012], ["H", "4a", 0.03, 0.0618, 0.3619], ["H", "4a", 0.1278, 0.2261, 0.723], ["H", "4a", 0.1552, 0.138, 0.7609], ["H", "4a", 0.1966, 0.1352, 0.47], ["H", "4a", 0.2385, 0.4914, 0.2981], ["H", "4a", 0.2423, 0.2168, 0.4515], ["H", "4a", 0.2824, 0.2481, 0.0891], ["H", "4a", 0.3543, 0.3985, 0.0473], ["H", "4a", 0.3435, 0.2913, 0.7369], ["H", "4a", 0.3795, 0.1103, 0.856], ["H", "4a", 0.3751, 0.4137, 0.7296], ["H", "4a", 0.3865, 0.1315, 0.356], ["H", "4a", 0.4295, 0.2208, 0.1396], ["H", "4a", 0.4355, 0.4695, 0.1838], ["H", "4a", 0.4628, 0.2323, 0.8178], ["C", "4a", 0.0667, 0.4407, 0.5834], ["C", "4a", 0.0699, 0.4227, 0.0885], ["C", "4a", 0.1346, 0.4917, 0.1693], ["C", "4a", 0.1347, 0.3661, 0.6564], ["C", "4a", 0.1471, 0.3504, 0.1778], ["C", "4a", 0.2224, 0.0091, 0.1615], ["C", "4a", 0.3663, 0.0104, 0.3394], ["C", "4a", 0.4325, 0.0577, 0.9208], ["C", "4a", 0.4361, 0.0781, 0.4219], ["O", "4a", 0.0647, 0.3071, 0.5792], ["O", "4a", 0.1003, 0.2911, 0.0678], ["O", "4a", 0.1528, 0.1853, 0.8306], ["O", "4a", 0.1638, 0.0706, 0.0864], ["O", "4a", 0.1673, 0.0551, 0.5944], ["O", "4a", 0.1696, 0.1802, 0.3795], ["O", "4a", 0.2548, 0.3532, 0.354], ["O", "4a", 0.2605, 0.364, 0.7905], ["O", "4a", 0.3786, 0.253, 0.19], ["O", "4a", 0.3968, 0.2587, 0.6889], ["O", "4a", 0.4211, 0.4153, 0.1903], ["O", "4a", 0.4543, 0.4306, 0.7126]], "relaxed_in": "r²SCAN+rVV10", "starting_structure": "a measured one from the Crystallography Open Database"}, "values": {"electron_mass_mₑ": 3.7, "electron_masses_by_direction_mₑ": {"at 3° from c": 1.8, "at 3° from the normal to the bc plane": 4.3, "along b": 33}, "electron_density_of_states_mass_mₑ": 4.9, "effective_density_of_conduction_states_at_300_K_per_cm3": 2.7e+20, "conduction_bottom_at": "zone-boundary point k = (0.5, 0.5, 0)", "distance_to_the_next_conduction_band_of_its_spin_eV": 0.09, "distance_to_the_conduction_bottom_of_the_other_spin_eV": 0.0, "hole_mass_mₑ": 3.2, "hole_masses_by_direction_mₑ": {"along c": 1.1, "normal to the bc plane": "over 50", "along b": "over 50"}, "hole_density_of_states_mass_mₑ": 6.0, "effective_density_of_valence_states_at_300_K_per_cm3": 3.7e+20, "valence_top_at": "zone-boundary point k = (0, 1, 0)", "distance_to_the_next_valence_band_of_its_spin_eV": 0.16, "distance_to_the_valence_top_of_the_other_spin_eV": 0.0}, "ground_state": {"method": "r²SCAN+rVV10", "program": "dft", "energy_above_hull_meV_per_atom": 69, "magnetic_order": "ferromagnetic", "kind_of_order_is_decided_in_this_method": false}, "notes_on_the_results": {"notes": ["Holes, whose edge lies at the zone-boundary point k = (0, 1, 0): 1.07 mₑ along c, 250 normal to the bc plane and 290 along b, with a harmonic mean of 3.17. Their density-of-states mass, that of one band with both spins which would hold as many carriers as all their valleys do, is 6.00 mₑ. At the edge's own wavevector, the next band of its spin lies 0.29 eV lower. Among the states within 0.1 eV of the edge, that vertical distance falls to about 0.16 eV. The other spin's edge lies at about the same level.", "The remaining notes are on the crystal's structure and ground state.", "The magnetic order is undecided, since the lowest states are too close to rank with confidence."], "on_the_method": {"known_error": "We have no test on magnets or on bands as narrow as its electrons' and holes', whose masses depend strongly on the functional, and whose real carriers often hop as small polarons."}}, "run_times": {"this_property": ["r²SCAN+rVV10 single point with band energies, 8 runs (74 atoms, 72 k-points, spin-polarised): from 78 s (bands at 1 k-point) to 5.2 min (bands at 160 k-points) on 16 vCPUs (AMD EPYC), summing to 32 min.", "BoltzTraP2, band interpolation and Boltzmann transport (74 atoms, 20 bands, 382 irreducible k-points): 7 s on 4 vCPUs (Intel Xeon).", "Together these used 8.6 vCPU-hours."]}}